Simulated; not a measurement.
{"formula": "Pt4Si", "space_group": "P4/nmm", "property": "phonon-limited electrical resistivity", "method": {"name": "Harmonic phonons and their coupling to the electrons by linear response in PBEsol, with spin–orbit coupling, and then the Boltzmann equation, whose result our own script scales to the converged plasma energy", "program": "dft", "known_error": "In our tests on 16 heavy metals it gave 0.6 to 1.3 times the measured resistivities, and typically 0.85 times."}, "notes": ["The mesh of phonons stands for a supercell 11 Å wide. The electrons' smearing of 0.4 eV, with which the phonons were calculated, can hide a weak charge-density wave. For the sums over the Fermi surface, the phonons and their coupling were interpolated onto a much denser mesh.", "The resistivity that is given without an axis is the inverse of the conductivity's mean over directions, the mean free path is a mean too, and the plasma energy a root mean square.", "In our tests on 19 superconductors, which were without spin–orbit coupling, λ in PBEsol missed the value inferred from experiment by a factor of 1.4 on average.", "It's in PBEsol since we don't run r²SCAN's linear response with spin–orbit coupling."], "caution": "Some of these results are doubtful; see the notes after them.", "values": {"resistivity_300K_microohm_cm": 12, "resistivity_by_axis_300K_microohm_cm": {"a": 10, "c": 22}, "resistivity_rise_300K_percent_per_K": 0.35, "resistivity_77K_microohm_cm": 2.4, "resistivity_of_8nm_wire_along_best_of_three_axes_300K_microohm_cm": 23, "current_weighted_mean_free_path_300K_nm": 11, "drude_lifetime_300K_fs": 18, "electronic_thermal_conductivity_by_wiedemann_franz_300K_W_per_m_K": 59, "plasma_energy_eV": 4.7, "plasma_energy_by_axis_eV": {"a": 5.2, "c": 3.5}, "root_mean_square_fermi_speed_1e6_m_per_s": 0.56, "states_of_both_spins_at_fermi_level_per_eV_per_atom": 0.41, "electron_phonon_coupling_lambda": 0.22, "transport_electron_phonon_coupling": 0.23, "phonon_energy_below_which_half_of_the_transport_coupling_lies_meV": 12, "phonon_energy_below_which_half_of_the_resistivity_at_77K_lies_meV": 11}, "structure": {"origin_choice": 2, "cell": {"a": 3.949, "c": 9.865}, "sites": [["Pt", "2a", 0.75, 0.25, 0], ["Pt", "2c", 0.25, 0.25, 0.4996], ["Pt", "4f", 0.75, 0.25, 0.2901], ["Si", "2c", 0.25, 0.25, 0.1497]], "relaxed_in": "r²SCAN", "starting_structure": "a calculated one, made by putting other elements into a structure from the Materials Project or the Crystallography Open Database and relaxing it with the learned potential PET-OMat"}, "ground_state": {"method": "r²SCAN", "program": "dft", "energy_above_hull_meV_per_atom": 4, "magnetic_order": "none"}, "notes_on_the_results": {"notes": ["The values aren't for the structure given, but for the one to which it relaxes again in PBEsol without spin–orbit coupling, where its volume is 1.3% smaller.", "The density of states is averaged over much less than 0.1 eV, and a mean over that range differs from it.", "In μΩ cm, the resistivity is 1207 times the transport coupling, λ_tr, over the square of the plasma energy in eV, times 0.97 for how fully 300 K excites the phonons, and times 1.01 for the rest: the current favours the states that scatter least, and the bands change within kT of the Fermi level. The rise with temperature and the value at 77 K are by Ziman's formula, which at 77 K lay 10 to 80% above the full Boltzmann equation in our tests.", "The wire is a square one along a, the best of three directions at right angles, whose walls scatter every electron diffusely. Wires in other directions may differ: in our two tests on cubic metals, they gave up to 7% more in NiAl, and about twice as much in ReO₃.", "The mean free path isn't scaled to the converged plasma energy, and its convergence with the mesh for the Fermi surface wasn't checked. With an eighth of the points on the mesh for the Fermi surface, the resistivity comes out 1% higher, and the wire's differs by under 1%. The full mesh's density of states is within 3% of the converged one. The phonons' own mesh wasn't refined. At q = (0, 0, 0.5), q = (0.5, 0, 0.5) and q = (0.5, 0.5, 0.5) in the reciprocal axes of the cell that is given, where a distortion would double the primitive cell, the phonons are merely interpolated, so an instability there could be missed."]}, "run_times": {"this_property": ["PBEsol single point, 2 runs (10 atoms): 6 s (64 k-points) and 12 s (588 k-points) on 4 vCPUs (AMD EPYC).", "PBEsol relaxation (10 atoms, 256 k-points, 5 steps): 14 s on 4 vCPUs (AMD EPYC).", "PBEsol+SOC DFPT electron–phonon coupling with its ground state, Boltzmann resistivity and Eliashberg equations (10 atoms, 216 k-points, 8-point q-mesh, 4,096-point fine k- and q-mesh): 87 min on 60 vCPUs (AMD EPYC).", "Together these used 87 vCPU-hours."]}}